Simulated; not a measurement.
{"series": "Loss of OH from W(OH)ₙCl₆₋ₙ as a radical, in the gas", "what_changes": "the number of OH ligands, n", "about": "These values are gathered from the members' own records, and the series may have further members that aren't given here. A pair of members is compared in the methods that have both. The methods disagree on it if two put it in opposite orders, each by more than any stated margin, and it's otherwise too close to tell if one is within that margin. Signs are counted likewise. A percentage is null where the mean size is within the margin. Agreement between methods doesn't show that they're right.", "quantities": [{"quantity": "the reaction's enthalpy at 298 K, in kJ/mol", "methods_and_checks": ["Single points, in Gaussian bases, on PBE0-D3(BJ) structures, with shared vibrational and spin–orbit terms. CCSD(T) is in a triple-zeta basis, with MP2's correction to quadruple zeta. A member may never have been made. The check that follows covers only the members that are marked as within it. On 30 measured transition metals' bond enthalpies (nearly all to F, Cl or methyl, and none of them to Zr or Hf), ωB97M-V is off by a mean of 18 kJ/mol (4.8%), and passes the marks that were set beforehand."], "members": [{"member": "WCl5(OH)", "note": "WCl5 has a degenerate ground state, whose spin–orbit lowering (about 13 kJ/mol to first order) is treated only roughly, and may be missed in part or wholly. Every method shares that error.", "ωB97M-V": 260.3, "PBE0-D3(BJ)": 274.0, "r²SCAN-D4": 301.6, "ωB97M(2)": 282.7, "CCSD(T)": 276.9}, {"member": "WCl4(OH)2", "ωB97M-V": 271.4, "PBE0-D3(BJ)": 283.8, "r²SCAN-D4": 311.6, "ωB97M(2)": 294.1, "CCSD(T)": 290.8}, {"member": "WCl3(OH)3", "ωB97M-V": 277.2, "PBE0-D3(BJ)": 287.7, "r²SCAN-D4": 315.3, "ωB97M(2)": 299.0, "CCSD(T)": 295.2}, {"member": "WCl2(OH)4", "ωB97M-V": 292.0, "PBE0-D3(BJ)": 299.3, "r²SCAN-D4": 325.9, "ωB97M(2)": 312.8, "CCSD(T)": 308.7}, {"member": "WCl(OH)5", "ωB97M-V": 295.9, "PBE0-D3(BJ)": 302.4, "r²SCAN-D4": 330.1, "ωB97M(2)": 313.7, "CCSD(T)": 310.7}, {"member": "W(OH)6", "ωB97M-V": 309.0, "PBE0-D3(BJ)": 313.5, "r²SCAN-D4": 342.6, "ωB97M(2)": 325.8, "CCSD(T)": 322.1}], "agreement": {"margin": 4.0, "all methods": {"on_each_member's_sign": {"agree": 6, "disagree": 0}, "on_each_pair's_order": {"agree": 13, "disagree": 0, "too_close_to_tell": 2}}, "PBE0-D3(BJ) against ωB97M-V": {"on_each_member's_sign": {"agree": 6, "disagree": 0}, "on_each_pair's_order": {"agree": 13, "disagree": 0, "too_close_to_tell": 2}, "mean_difference": 9.15, "mean_absolute_difference_as_percent_of_the_mean_size": 3.2, "mean_absolute_difference_in_changes_between_members_as_percent_of_their_mean_size": 20.2}, "r²SCAN-D4 against ωB97M-V": {"on_each_member's_sign": {"agree": 6, "disagree": 0}, "on_each_pair's_order": {"agree": 13, "disagree": 0, "too_close_to_tell": 2}, "mean_difference": 36.9, "mean_absolute_difference_as_percent_of_the_mean_size": 13.0, "mean_absolute_difference_in_changes_between_members_as_percent_of_their_mean_size": 18.5}, "ωB97M(2) against ωB97M-V": {"on_each_member's_sign": {"agree": 6, "disagree": 0}, "on_each_pair's_order": {"agree": 14, "disagree": 0, "too_close_to_tell": 1}, "mean_difference": 20.4, "mean_absolute_difference_as_percent_of_the_mean_size": 7.2, "mean_absolute_difference_in_changes_between_members_as_percent_of_their_mean_size": 13.4}, "CCSD(T) against ωB97M-V": {"on_each_member's_sign": {"agree": 6, "disagree": 0}, "on_each_pair's_order": {"agree": 14, "disagree": 0, "too_close_to_tell": 1}, "mean_difference": 16.4, "mean_absolute_difference_as_percent_of_the_mean_size": 5.8, "mean_absolute_difference_in_changes_between_members_as_percent_of_their_mean_size": 12.4}}}, {"quantity": "the length of the bond that breaks, in Å", "methods_and_checks": ["Relaxed in PBE0-D3(BJ), in the DFT code. On 33 measured gas-phase bond lengths, PBE0-D3(BJ) is off by a mean of 0.009 Å (0.5%), and passes the marks that were set beforehand."], "members": [{"member": "WCl5(OH)", "PBE0-D3(BJ)": 1.848}, {"member": "WCl4(OH)2", "PBE0-D3(BJ)": 1.841}, {"member": "WCl3(OH)3", "PBE0-D3(BJ)": 1.856}, {"member": "WCl2(OH)4", "PBE0-D3(BJ)": 1.872}, {"member": "WCl(OH)5", "PBE0-D3(BJ)": 1.928}, {"member": "W(OH)6", "PBE0-D3(BJ)": 1.937}]}]}